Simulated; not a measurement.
{"formula": "HgCdS2", "space_group": "Pnma", "property": "relaxed structure and formation energy", "method": {"name": "r²SCAN+rVV10", "program": "dft"}, "notes": ["A learned potential took the relaxation's first steps, and DFT finished it. No distortion of lower symmetry was looked for, except any that an order of spins or orbitals brings, so the crystal may be unstable against one.", "The values with spin–orbit coupling rest on a further run, with no atom moved. All the others leave it out.", "The hull is built from a list of measured and predicted phases of these elements, in the same method. Most of those were relaxed by a learned potential and then loosely by DFT, which in a few left the potential's cell as it was.", "A label such as S1 counts that element's sites, in the structure's order.", "The formation energy is relative to solid Hg, hcp Cd and orthorhombic S₈."], "caution": "Some of these results are doubtful; see the notes after them.", "structure": {"cell": {"a": 6.691, "b": 3.868, "c": 14.867}, "sites": [["Hg", "4c", 0.192, 0.25, 0.1699], ["Cd", "4c", 0.3253, 0.25, 0.9234], ["S", "4c", 0.2058, 0.25, 0.5614], ["S", "4c", 0.3078, 0.25, 0.3278]], "relaxed_in": "r²SCAN+rVV10", "before_relaxation": {"source": "a calculated one from the Alexandria database", "space_group": "Pnma", "cell": {"a": 6.94, "b": 3.945, "c": 14.883}, "sites": [["Hg", "4c", 0.1925, 0.25, 0.1694], ["Cd", "4c", 0.3274, 0.25, 0.9196], ["S", "4c", 0.1941, 0.25, 0.5642], ["S", "4c", 0.3166, 0.25, 0.3293]]}}, "values": {"formation_energy_eV_per_atom": -0.422, "energy_above_hull_meV_per_atom": 92, "cohesive_energy_eV_per_atom": 2.48, "band_gap_eV": 0.36, "gap_is_direct": true, "least_direct_gap_eV": 0.36, "density_g_per_cm3": 6.51, "volume_Å3_per_atom": 24.05, "magnetic_order": "none", "formation_energy_with_spin_orbit_eV_per_atom": -0.425, "band_gap_with_spin_orbit_eV": 0.35, "least_direct_gap_with_spin_orbit_eV": 0.35, "dimensions_of_bonding": 3, "is_polar": false, "nearest_neighbours_Å": {"Hg–S": 2.47, "Cd–S": 2.56}, "neighbours": {"Hg": "4 S (1 at 2.47, 1 at 2.57 and 2 at 2.61 Å) [HgS₄ tetrahedron, angles 96 to 120°]", "Cd": "5 S (3 at 2.56 and 2 at 2.83 Å) [CdS₅ square pyramid]", "S1": "3 Cd (1 at 2.56 and 2 at 2.83 Å) and 2 Hg at 2.61 Å", "S2": "2 Hg at 2.47 and 2.57 Å and 2 Cd at 2.56 Å"}, "shortest_distances_of_other_pairs_Å": {"Hg–Cd": 3.77, "Cd–Cd": 3.79, "Hg–Hg": 3.87}, "lowest_mixture_of_other_formulas": [{"formula": "CdS", "space_group": "P6_3mc", "share_of_atoms": 0.5, "formation_energy_eV_per_atom": -0.786, "structure_is_from": "the Materials Project"}, {"formula": "HgS", "space_group": "P3_221", "share_of_atoms": 0.5, "formation_energy_eV_per_atom": -0.242, "structure_is_from": "the Materials Project"}], "energy_above_that_mixture_meV_per_atom": 92}, "notes_on_the_results": {"notes": ["With a gap as narrow as this crystal's, r²SCAN+rVV10 can put the wrong valley lowest, as it does in Ge.", "Through its 4 S, Hg shares an edge with 1 Cd, and corners with 4 Hg (Hg–S–Hg 96 to 109°) and 8 Cd. Through its 5 S, Cd shares edges with 1 Hg and 4 Cd, and corners with 8 Hg.", "Another structure of this formula, one built by analogy in space group P-4m2, lies 66 meV per atom below the crystal. That structure has a formation energy of −0.488 eV per atom and 25.2 Å³ per atom, and is listed with 4 atoms in its primitive cell. On its own mesh of k-points, that structure's gap is 0.6 eV in r²SCAN+rVV10 (a full calculation, which looks between those k-points, may find it up to 1 eV narrower, or closed).", "No moments survive from a start with parallel spins.", "The band gap is direct, at Γ.", "Spin–orbit coupling changes the gap by at most a third, and on average narrows the direct gaps by under a third of the least one, so the bands are taken not to be inverted by it.", "In r²SCAN+rVV10, a gap as narrow as this crystal's is often half the real one, or less."], "on_the_method": {"known_error": "On compounds with a large volume per atom in our tests, it missed measured formation enthalpies by 0.06 eV per atom and volumes by 1.7% on average. Its competing phases and elements may have used any of our builds. Put on one zero, their energies agreed within 0.13 meV per atom in nine of ten, but about one magnetic run in fifty ended in another state."}}, "run_times": {"relaxation_and_ground_state": ["The learned potential PET-MAD, first guess at the structure, which DFT may not use (16 atoms): 13 s on 4 vCPUs (AMD EPYC).", "r²SCAN+rVV10 single point, 4 runs (16 atoms): from 12 s (30 k-points) to 30 s (24 k-points, spin-polarised) on 4 vCPUs (Intel Xeon), summing to 81 s.", "r²SCAN+rVV10 single point, 2 runs (16 atoms): 6 s (128 k-points) and 6 s (112 k-points) on 16 vCPUs (AMD EPYC).", "r²SCAN+rVV10 relaxation (16 atoms, 60 k-points, 7 steps): 48 s on 16 vCPUs (Intel Xeon).", "r²SCAN+rVV10 single point with band energies (16 atoms, 64 k-points, bands at 94 k-points): 22 s on 16 vCPUs (Intel Xeon).", "r²SCAN+rVV10 single point with band energies (16 atoms, 64 k-points, bands at 4 k-points): 27 s on 4 vCPUs (Intel Xeon).", "r²SCAN+rVV10+SOC single point with band energies, 2 runs (16 atoms, 30 k-points): 19 s (bands at 10 k-points) and 31 s (with a search for the band edges over many further k-points) on 16 vCPUs (Intel Xeon).", "Together these used 43 vCPU-minutes."]}}